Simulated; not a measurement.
{"formula": "VCr5Ge2", "space_group": "P-4m2", "property": "optical response and colour of a metal", "method": {"name": "r²SCAN", "program": "dft", "known_error": "In our tests on 21 metals, its reflectance near 633 nm missed the measured one by 4 percentage points in the median, but by 19 to 28 in copper, TiN and AuAl₂, and in an earlier test by 38 in VN."}, "notes": ["The spectrum is that of independent particles, without local fields or spin–orbit coupling. The free electrons' damping isn't calculated, but taken as 0.1 eV. The transitions between bands are smeared by 0.1 eV, and their lifetimes, which would smooth peaks and dips, are left out.", "A reflectance is a flat surface's at normal incidence, and the colour is that of its mirror reflection in daylight. They and ε are means over polarisations. The film is free-standing and has that mean ε, and the sunlight is AM1.5G. The sphere is far smaller than the wavelength, and a value for a range is a mean over photon energy.", "These are the figures of the magnetic order that is given, and can change much with that order. The plasma energy and colour can be far off if the moments are false.", "The lowest plasmon is taken as the first energy at which ε₁ rises through zero with an ε₂ under 2, or under 5 if that zero is sharp. The strongest peak of energy loss can lie far higher. Over 8 eV ε₁ often grazes zero, so the plasmon can be many eV wide, and another zero could have counted. Its energy hasn't been tested against measurement.", "The remaining notes are on the crystal's structure and ground state.", "r²SCAN puts the magnetic metals Cr, Fe and Co too low in energy beside many of their compounds, so one that has been made can seem unstable, most of all where that element is among its competing phases.", "r²SCAN can give a metal moments that are too large, or that the real one lacks, and can choose the wrong order."], "values": {"unscreened_plasma_energy_of_free_electrons_eV": 4.26, "least_unscreened_plasma_energy_over_polarisations_eV": 3.7, "polarisation_of_plasmon_and_onset": "across c", "lowest_plasmon_eV": 22.18, "interband_onset_eV": null, "reflectance_percent": {"450 nm": 65, "550 nm": 64, "633 nm": 65, "650 nm": 65}, "permittivity_at_633_nm": {"ε1": -1.0, "ε2": 41}, "interband_ε2": {"0.5 eV": 48, "0.75 eV": 31, "1 eV": 31, "1.25 eV": 48, "1.5 eV": 48, "2 eV": 40, "3 eV": 21, "5 eV": 8.8}, "plasmonic_quality_−ε1/ε2_at_633_nm": 0.03, "colour_CIELAB": {"L*": 84, "a*": 0, "b*": 0, "C*": 0}, "sunlight_absorbed_by_an_opaque_piece_percent": 36, "daylight_through_a_10_nm_film_percent": 11, "width_of_hyperbolic_range_eV": 0.0, "absorption_of_a_small_sphere_in_water_um2_per_um3": {"400 to 700 nm": 8.8, "700 to 1350 nm": 2.6}, "mean_interband_ε2_from_800_to_2500_nm": 39}, "structure": {"cell": {"a": 4.582, "c": 4.571}, "sites": [["V", "1a", 0, 0, 0], ["Cr", "1d", 0, 0, 0.5], ["Cr", "4k", 0.2522, 0.5, 0.2476], ["Ge", "2g", 0, 0.5, 0.7456]], "relaxed_in": "r²SCAN", "starting_structure": "a calculated one from the Open Quantum Materials Database"}, "ground_state": {"method": "r²SCAN", "program": "dft", "energy_above_hull_meV_per_atom": 71, "magnetic_order": "ferrimagnetic"}, "notes_on_the_results": {"notes": ["The free electrons' plasma energy is 4.26 eV (4.5 across c and 3.7 along c). The plasmon is given for light polarised across c, where the crystal conducts best. That polarisation's ε₁ first rises through zero at 0.81 eV, but with an ε₂ of 27 that is too damped to count as a plasmon. The lowest zero that is sharp, or has little loss, is the plasmon at 22.18 eV.", "Up to 8 eV, the mean ε₂ of the transitions between bands has a local peak of 50 at 1.4 eV. For light polarised across c, the ε₂ of the transitions between bands is already over 1 at 0.3 eV, the lowest energy that is looked at, so no onset is given. A clear window, in which it stays under 1 just above the plasmon, is looked for only where the plasmon lies under 5 eV.", "At 633 nm, by axis, ε is −3.2 + 42i across c and 3.3 + 41i along c. Depending on the polarisation, it reflects 66% across c and 63% along c, a contrast of 2 points by the unrounded values.", "The absorption of a small sphere of it in water has no strong, clear peak between 0.5 and 5 eV, but rises to 58 μm² per μm³ by 5 eV. The sphere's plasmon needs ε₁ near −3.5 and a small ε₂.", "From 1.86 eV to 2.23 eV, ε₁ is negative for one polarisation and positive for another, and that is the widest of several such stretches. But to count as hyperbolic it has to be larger in size than ε₂ in both, and no such range is 0.05 eV wide. Within that stretch it comes nearest at 2.00 eV, where ε is −4.6 + 40i across c and 3.4 + 41i along c."]}, "run_times": {"this_property": ["r²SCAN single point with independent-particle optics (8 atoms, 896 k-points, 62 empty bands, k·p interpolation between the k-points, spin-polarised): 33 min on 4 vCPUs (AMD EPYC)."]}}